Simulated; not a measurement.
{"formula": "SrAg2CuF6", "space_group": "P2_1/c", "property": "electric field gradients and quadrupole couplings", "method": {"name": "r²SCAN+U (U = 3 eV on Cu)", "program": "dft", "known_error": "In our tests on 74 crystals, none a known magnet or with a U, 83 quadrupole couplings lay typically 10% from the measured ones, but small ones can be far off, and in four salts with nearly degenerate d orbitals Fe's Mössbauer splittings were mostly 1.6 to 3 times too large."}, "notes": ["The gradients are for atoms at rest. Vzz is the tensor's principal value of largest size. A coupling is the size of eQVzz/h, for the isotope's tabulated quadrupole moment Q (Stone, IAEA, INDC(NDS)-0833, 2021). A site's number counts its element's sites in the structure's order.", "The gradients are those of the magnetic state, whose order, uneven filling of the orbitals or slight distortion can give a site a gradient or an asymmetry that the structure's symmetry forbids. Where it makes a site's atoms differ, the largest is given. An NQR line leaves out the hyperfine field of that order, which would split it.", "The remaining notes are on the crystal's structure and ground state.", "In our tests on five chlorides and bromides, the gap in r²SCAN with a U was up to 1.5 eV too narrow. We have tested no fluoride, whose gap may be several eV too narrow.", "r²SCAN+U can choose the wrong magnetic order, or give one to a crystal that really has none.", "Where Cu is beyond divalent, the gap and the moments can be false: r²SCAN with a U gave both to LaCuO₃, whose films are paramagnetic metals (Wang et al., arXiv:2504.07369, 2025)."], "caution": "The crystal's structure or ground state is in some doubt; see the notes after the results.", "values": {"sites": {"Ag": {"Vzz_1e21_V_per_m2": 5.43, "asymmetry": 0.63}, "Sr": {"Vzz_1e21_V_per_m2": 4.66, "asymmetry": 0.5, "isotope": "87Sr", "quadrupole_coupling_size_MHz": 34.3, "highest_NQR_line_MHz": 5.61}, "Cu": {"Vzz_1e21_V_per_m2": -25.0, "asymmetry": 0.17, "Vzz_axis": "at 89° to its shortest bond (to F)", "isotope": "63Cu", "quadrupole_coupling_size_MHz": 133, "highest_NQR_line_MHz": 66.8}, "F1": {"Vzz_1e21_V_per_m2": 3.48, "asymmetry": 0.7}, "F2": {"Vzz_1e21_V_per_m2": 6.24, "asymmetry": 0.26}, "F3": {"Vzz_1e21_V_per_m2": 6.48, "asymmetry": 0.19}}}, "structure": {"cell": {"a": 5.782, "b": 5.846, "c": 10.073, "beta": 120.51}, "sites": [["Ag", "4e", 0.2794, 0.0519, 0.7582], ["Sr", "2a", 0, 0, 0], ["Cu", "2d", 0.5, 0, 0.5], ["F", "4e", 0.1295, 0.0675, 0.2638], ["F", "4e", 0.3059, 0.6844, 0.0685], ["F", "4e", 0.3982, 0.2292, 0.0706]], "relaxed_in": "r²SCAN+U (U = 3 eV on Cu)", "starting_structure": "a calculated one from the Alexandria database"}, "ground_state": {"method": "r²SCAN+U", "program": "dft", "energy_above_hull_meV_per_atom": 70, "magnetic_order": "ferromagnetic", "kind_of_order_is_decided_in_this_method": false}, "notes_on_the_results": {"notes": ["By Löwdin's projections, Cu's d orbitals hold 9.15 electrons, and dxy + dx²−y² − (dxz + dyz)/2 − dz² is −0.79, with z along the axis of Vzz. These counts move charge from anions to cations, so they compare only between sites with like neighbours, and to about 0.03 electron. A positive imbalance makes Vzz more positive, but uneven p orbitals, which aren't counted, often outweigh it.", "The remaining notes are on the crystal's structure and ground state.", "The magnetic order is undecided, since the lowest states are too close to rank with confidence.", "The electrons with a U may settle in several states, and this is the lowest that a search found in this cell."]}, "run_times": {"this_property": ["r²SCAN+U single point with electric field gradients (20 atoms, 140 k-points, spin-polarised): 49 s on 16 vCPUs (AMD EPYC).", "r²SCAN+U single point (20 atoms, 140 k-points, spin-polarised): 47 s on 16 vCPUs (AMD EPYC).", "Together these used 26 vCPU-minutes."]}}